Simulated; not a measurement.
{"step": "MoO2(acac)2* → MoO(acac)2* + O*", "covered_by": "CH3*, 9 in the cell, or 5.4 a nm²", "abbreviations": {"acac": "acetylacetonate, C5H7O2"}, "face": "Mo(321)", "about": "Part of a network of reactions for the thermal atomic layer deposition of Mo on itself. The slab was cut from the crystal at rev-vdW-DF2's lattice (a = 3.149 Å), and is 8.2 Å thick, with its lowest 45% of atoms held. It has narrow (110) terraces, between close-packed steps. In rev-vdW-DF2's tests of this slab with Cl, CO and an adatom, a finer k-mesh than the energies' moved an energy of adsorption by up to 0.02 eV (0.9%), a wider cell (where the site was the same) by 0.010 eV (0.5%), and more held layers by 0.007 eV (0.4%), where the percentages are of those energies' mean size.", "method": "Plane-wave PAW DFT in our DFT code. rev-vdW-DF2 made the structures and vibrations, from starts that learned potentials proposed, and r²SCAN+rVV10, optB88-vdW and RPBE are single points on those structures. optB88-vdW is close kin to rev-vdW-DF2, so their agreement shows little. RPBE has no dispersion, so it binds large fragments too weakly, to the slab and to each other. A star marks what is adsorbed. Energies are electronic, with no zero-point energy unless they say so. PET-MAD ran with D3 dispersion. The slab is Mo99, with its lowest 45 atoms held, in a cell of 1.67 nm² by 27.5 Å, with a dipole correction. Its k-mesh is 2×2 shifted for structures and 2×2 shifted for energies, which are extrapolated from a Gaussian smearing of 0.2 eV. Each energy had a search for lower electronic states. rev-vdW-DF2's also tested for a magnet, and the other methods have spin only where it found one. In a bond or a structure the slab's atoms are marked (s) and the layer's (l), and z is from the slab's highest atom under the layer alone. Atoms count as bonded within 1.22 times the sum of their covalent radii plus 0.1 Å, and hollows of different stacking aren't told apart. Wavenumbers are with the slab held still, so by the reduced mass the stretch of a bond to one of its atoms is too low, by up to about half where that atom is much the lighter. The layer is held still too, so the stretch of a heavy atom's bond to one of its light atoms can be several times too low. The layer's copies are spectators, and whatever the equation names is added to them. Every structure has that same count, which stay whole on the slab but are arranged anew, and its energy is taken against the layer alone, as its own search arranged it, which needn't be the lowest way. What is added can squeeze the spectators into the rest of a small cell, which can cost more than on a wide face at this coverage. Only a metal atom that is added, bare or in a complex, may bond to spectators, and not if one of its ligands is their like. Any other bond to one counts as another species, and so as another step. Whether such a layer would form, or last at a process's temperature, isn't tested here. Each reactant and product is at its lowest found, in a cell of its own with the whole layer. But MoO2(acac)2* was sought by landing the free molecule, so a lower form may lie behind a barrier. A path may pass through such a form, and the values still count from the given one.", "the_layer_alone_in_rev-vdW-DF2": {"copies_by_their_bonds": {"C to 2 Mo": 5, "C to 3 Mo": 3, "C to 3 Mo; H to 1 Mo": 1}}, "search": "The learned potential PET-MAD began 18 scans and 40 guesses with the bonds half made, tried tops in 112 further arrangements of the spectators, and refined the lowest. A further search put DFT's top on the clean face among the spectators. Another search began from a low pose of MoO2(acac)2* that DFT had relaxed. DFT tried only the lowest few paths, and a lower one may exist. Moves between sites, of the spectators too, are taken to be faster than the step.", "known_errors": ["Against 15 barriers of small molecules on Ru, Rh, Ir and NiAl, derived from measurements (three are those of functionals that match molecular beams, one of them RPBE), the mean absolute error was 0.41 eV (46% of the mean size) in rev-vdW-DF2, 0.50 (55%) in r²SCAN+rVV10, 0.35 (39%) in optB88-vdW and 0.16 (18%) in RPBE. On average rev-vdW-DF2 put the 7 from the gas 0.56 eV (77%) too low, the 5 splittings on the surface 0.29 eV (31%) too low and the 3 recombinations 0.28 eV (22%) too high. In rev-vdW-DF2, 29 differences between them of over 0.2 eV (0.87 on average) were 58% off, and 86% had the right sign. So rev-vdW-DF2 missed our pass mark (0.2 eV and 25%, with differences under 50% off and 85% right in sign). RPBE met it. Trends between faces are barely tested. No measured case had a halogen, a precursor or a large ligand, or was on Mo or a silicide.", "In all 26 whole reactions that were checked against tabulated enthalpies (of metal halides, carbonyls and RuO₄), all four methods put the way from the gaseous precursor to the film too far uphill, by a mean 1.6 to 1.9 eV a molecule (47% to 57% of the mean size). Their spread doesn't show this error, and how it's shared among the steps is unknown.", "That check is of clean faces. Among spectators only two values were checked, water's binding among O on Ru and CO's barrier to burning among O on Rh (with 0.44 of a layer, against the measured 0.5), and the mean absolute error was 0.18 eV (20% of the mean size) in rev-vdW-DF2, 0.33 (37%) in r²SCAN+rVV10, 0.18 (21%) in optB88-vdW and 0.27 (30%) in RPBE. These are too few for a pass.", "A lower arrangement may exist. A fragment that is no step's reactant has seldom had such a start.", "Of 161 random states and tops on covered faces, a search twice as long from another seed found one lower by over 0.1 eV for 29 (18%), by 1.12 eV at most, and only a higher one for 25. It found one for 1 of the 2 that had none.", "In 14 random cases with no spin in the narrower cells, VASP's r²SCAN+rVV10 gave the saddles' heights over their two ends within 0.008 eV of this program's on average (1.0% of their mean size), and 0.04 eV at worst."], "outcome": "The top is a saddle that was converged on DFT's forces, with a negative curvature along its mode. DFT relaxations from its two sides gave the structures before and after it. Those could stop at 0.05 eV/Å, so either may be a shelf and no true minimum.", "top_above_the_reactants_eV": {"covered": {"rev-vdW-DF2": 0.79, "r²SCAN+rVV10": 0.81, "optB88-vdW": 0.76, "RPBE": 0.85, "range": "0.09 eV, 11% of their mean size (0.05 eV without RPBE)"}, "clean": {"rev-vdW-DF2": 0.14, "r²SCAN+rVV10": 0.14, "optB88-vdW": 0.15, "RPBE": 0.15}}, "top_above_the_free_molecule_eV": {"covered": {"rev-vdW-DF2": -4.02, "r²SCAN+rVV10": -4.67, "optB88-vdW": -4.07, "RPBE": 0.8, "range": "5.47 eV, 161% of their mean size (0.65 eV without RPBE)", "signs": "differ, but only by RPBE's"}, "clean": {"rev-vdW-DF2": -7.03, "r²SCAN+rVV10": -7.86, "optB88-vdW": -6.83, "RPBE": -3.39}}, "rise_of_the_top_from_the_clean_face_eV": {"rev-vdW-DF2": 3.01, "r²SCAN+rVV10": 3.19, "optB88-vdW": 2.76, "RPBE": 4.19, "range": "1.43 eV, 43% of their mean size (0.43 eV without RPBE)", "signs": "agree"}, "entrance": "PET-MAD pressed the molecule through the layer onto the slab and lifted it off in several ways, and DFT relaxed only the highest point of the lowest one or two, with the height of its centre held and springs that keep its bonds from stretching far, which can raise it. A point whose layer then moved by over 0.8 Å is passed over, so the easiest way in may be lower. It lay 3.8 Å from the slab, and at -0.49 eV against the free molecule in rev-vdW-DF2. So no clear barrier over the gas was seen, but the potential may hide one further in.", "rates": {"about": "By transition-state theory, at kT/h over the highest in free energy of the top and the two sides, with no tunnelling, diffusion or count of equivalent paths. Where two fragments meet, a constant is per site, and is to be multiplied by both coverages. The adsorbate's atoms vibrate harmonically on a rigid slab, with imaginary modes and those under 50 cm⁻¹ raised to that, which understates the entropy of what is loosely bound. They leave out the layer's own vibrations and the entropy of its arrangements. The products apart have no energy here, so no rise to them is counted.", "°C": [200, 300, 400], "forward": {"rev-vdW-DF2_zero_point_change_to_the_top_eV": -0.01, "rev-vdW-DF2_prefactor_over_the_top_at_300_°C_per_s": "5.6e+12", "log10_rate_constant_per_s": {"rev-vdW-DF2": [4.5, 5.9, 6.9], "r²SCAN+rVV10": [4.2, 5.7, 6.8], "optB88-vdW": [4.8, 6.2, 7.2], "RPBE": [3.9, 5.4, 6.5], "range": [0.9, 0.8, 0.7], "range_without_RPBE": [0.6, 0.5, 0.4]}}, "from_the_gas": {"about": "Of an ideal gas that is trapped at every collision, and then either leaves or takes this step, on 15 sites a nm². It assumes a free way to where the path begins, which may be a ready hole in the layer, so the real chance may be orders of magnitude lower.", "collisions_per_site_and_s_at_10_Pa": [4500.0, 4100.0, 3700.0], "log10_chance_per_collision_if_the_way_in_is_free": {"rev-vdW-DF2": [0.0, 0.0, 0.0], "r²SCAN+rVV10": [0.0, 0.0, 0.0], "optB88-vdW": [0.0, 0.0, 0.0], "RPBE": [-18.1, -16.7, -15.7], "range": [18.1, 16.7, 15.7], "range_without_RPBE": [0.0, 0.0, 0.0]}}}, "in_rev-vdW-DF2": {"apart": {"MoO2(acac)2*": "Mo to 6 Mo; O to 2 Mo (×3); C to 1 Mo (×2); C to 3 Mo; H to 1 Mo; O to 3 Mo"}, "along_the_path": {"before": {"eV_against_the_top_on_the_structures_mesh": -0.79, "parting_Mo1–O31_Å": 2.11, "bonded": "Mo to 6 Mo; O to 2 Mo (×3); C to 1 Mo (×2); C to 3 Mo; H to 1 Mo; O to 3 Mo"}, "top": {"eV_against_the_top_on_the_structures_mesh": 0.0, "parting_Mo1–O31_Å": 3.36, "bonded": "Mo to 6 Mo; O to 2 Mo (×3); C to 1 Mo (×2); C to 3 Mo; H to 1 Mo; O to 4 Mo"}, "after": {"eV_against_the_top_on_the_structures_mesh": -0.28, "parting_Mo1–O31_Å": 3.66, "bonded": "Mo to 6 Mo; O to 2 Mo (×3); C to 1 Mo (×2); C to 3 Mo; H to 1 Mo; O to 4 Mo"}}, "at_the_top": {"bonds_to_the_slab_Å": {"Mo1–Mo(s)": [2.55, 2.78, 2.79, 2.83, 2.91, 3.17], "O15–Mo(s)": [2.15, 2.17], "C20–Mo(s)": [2.32], "C22–Mo(s)": [2.41, 2.54, 2.63], "H23–Mo(s)": [2.05], "C24–Mo(s)": [2.25], "O29–Mo(s)": [2.05, 2.11], "O30–Mo(s)": [2.0, 2.04], "O31–Mo(s)": [2.0, 2.02, 2.31, 2.54]}, "own_bonds_Å": {"C2–C6": 1.5, "Mo1–O7": 2.11, "C6–O7": 1.27, "C6–C8": 1.42, "C8–C10": 1.38, "C10–C11": 1.5, "C10–O15": 1.33, "Mo1–C20": 2.56, "C16–C20": 1.52, "Mo1–O21": 1.96, "C20–O21": 1.38, "C20–C22": 1.52, "C22–C24": 1.54, "C24–C25": 1.53, "C24–O29": 1.4, "Mo1–O30": 2.06}, "bader_charge_e": -3.47, "bader_charges_e": {"Mo1": 1.11, "C2": 0.01, "C6": 0.8, "O7": -1.15, "C8": -0.02, "C10": 0.65, "C11": 0.02, "O15": -1.18, "C16": 0.02, "C20": 0.33, "O21": -1.03, "C22": -0.36, "C24": 0.33, "C25": 0.02, "O29": -1.07, "O30": -1.03, "O31": -1.08}, "work_function_eV": {"the_layer_alone": 3.74, "with_it": 3.58}, "wavenumbers_cm-1": "132i 47 71 100 107 109 115 124 141 149 162 165 171 185 193 200 210 214 252 271 279 294 327 346 350 368 384 395 402 410 425 454 455 489 520 526 539 541 550 606 623 632 661 748 770 800 902 904 925 929 967 976 992 998 1007 1009 1014 1046 1095 1100 1150 1171 1222 1264 1316 1334 1338 1340 1350 1381 1400 1414 1416 1421 1429 1434 1453 1457 1541 2538 2740 2901 2943 2947 2949 3000 3010 3015 3042 3048 3052 3056 3099", "to_the_nearest_spectators_Å": ["H27–H(l) 1.97", "H17–H(l) 1.98", "H26–H(l) 2.07"], "structure_Å": "Mo1 0.00 0.00 0.74; C2 0.72 1.77 4.33; H3 0.71 2.83 4.05; H4 -0.32 1.43 4.34; H5 1.15 1.66 5.34; C6 1.47 0.98 3.29; O7 1.13 1.17 2.08; C8 2.45 0.05 3.72; H9 2.55 -0.06 4.80; C10 3.33 -0.72 2.97; C11 4.27 -1.65 3.67; H12 4.19 -1.57 4.76; H13 4.04 -2.69 3.38; H14 5.31 -1.47 3.37; O15 3.41 -0.70 1.65; C16 -3.28 1.01 2.41; H17 -2.70 1.87 2.77; H18 -3.60 0.42 3.29; H19 -4.23 1.37 1.94; C20 -2.44 0.14 1.49; O21 -1.31 -0.25 2.17; C22 -3.17 -0.99 0.78; H23 -4.27 -0.84 1.03; C24 -2.90 -2.36 1.45; C25 -3.41 -2.35 2.89; H26 -4.49 -2.20 2.96; H27 -3.13 -3.28 3.41; H28 -2.89 -1.54 3.42; O29 -1.63 -2.93 1.46; O30 0.87 -1.74 1.44; O31 2.55 1.96 -0.22; Mo(s) 2.09 0.53 -1.57; Mo(s) -0.29 -0.76 -1.67; Mo(s) -2.27 0.87 -0.70; Mo(s) 0.11 2.28 -0.87; Mo(s) -0.16 -2.82 0.05; Mo(s) 2.23 -1.48 0.01; Mo(s) 4.72 -0.17 0.03; Mo(s) -2.70 -2.08 -1.57; Mo(s) -4.76 -0.36 -0.91; Mo(s) -2.68 -4.12 0.07; Mo(s) 4.40 1.99 -1.62; Mo(s) 2.44 3.88 -0.75; H(l) -4.36 -4.56 2.56; H(l) -3.35 3.73 2.58; H(l) -5.71 -2.74 1.38"}}, "notes": ["MoO2(acac)2* is bound differently on the clean face (Mo to 6 Mo; O to 2 Mo (×3); C to 1 Mo; C to 3 Mo; H to 1 Mo; C to 2 Mo; O to 3 Mo), so the two faces' values are of unlike states."], "doubts": ["Some of these results are doubtful; see the notes after them."], "notes_on_the_results": {"doubts": ["In rev-vdW-DF2 1 of 5 starts of MoO2(acac)2* on the clean face didn't stay as they were. The lowest of those became MoO(acac)2* + O*, 1.25 eV above the given state, which may be short-lived."]}, "run_times": ["a search for a fragment's layers with the learned potential PET-MAD (207 atoms): 4,960 s on 16 vCPUs (AMD EPYC).", "anneals by molecular dynamics, and relaxations with a learned potential, and not DFT (135 atoms): 32 s on one shared H100.", "relaxations with a learned potential, and not DFT (135 atoms): 1 s on one shared H100.", "rev-vdW-DF2 relaxation of a slab in our DFT code, 5 runs (135 atoms): 162 to 1,185 s each on 16 vCPUs (AMD EPYC, AMD EPYC 9755, Intel Xeon).", "rev-vdW-DF2 single point on a slab in our DFT code, with a search for lower electronic states, 4 runs (135 to 166 atoms): 81 to 2,036 s each on 16 vCPUs (AMD EPYC, AMD EPYC 9755, Intel Xeon).", "a search for a fragment's poses with the learned potential PET-MAD (130 atoms): 2,681 s on 16 vCPUs (Intel Xeon).", "a search for a step's saddles with the learned potential PET-MAD, 4 runs (130 to 166 atoms): 2,094 to 7,865 s each on 16 vCPUs (AMD EPYC, AMD EPYC 9755, Intel Xeon).", "a search for a fragment's poses among spectators with the learned potential PET-MAD (166 atoms): 2,502 s on 16 vCPUs (AMD EPYC).", "rev-vdW-DF2 search for a saddle and its ends in our DFT code, with the learned potential PET-MAD choosing the steps, 2 runs (166 atoms): 3,513 to 6,507 s each on 16 vCPUs (AMD EPYC, AMD EPYC 9755).", "r²SCAN+rVV10 single point on a slab in our DFT code, with a search for lower electronic states, 2 runs (135 to 166 atoms): 378 to 980 s each on 16 vCPUs (AMD EPYC 9755, Intel Xeon).", "optB88-vdW single point on a slab in our DFT code, with a search for lower electronic states, 2 runs (135 to 166 atoms): 119 to 205 s each on 16 vCPUs (AMD EPYC, AMD EPYC 9755).", "RPBE single point on a slab in our DFT code, with a search for lower electronic states, 2 runs (135 to 166 atoms): 73 to 143 s each on 16 vCPUs (AMD EPYC, AMD EPYC 9755).", "rev-vdW-DF2 force constants of an adsorbate by finite differences in our DFT code, 6 runs (166 atoms): 2,966 to 3,611 s each on 16 vCPUs (AMD EPYC 9755)."]}